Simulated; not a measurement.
{"formula": "Ni12ZnSi3", "space_group": "P4/mmm", "property": "relaxed structure and formation energy", "method": {"name": "r²SCAN", "program": "dft", "known_error": "On magnetic metals in our tests, it missed measured formation enthalpies by 0.08 eV per atom and volumes by 2% on average. Its competing phases and elements may have used any of our builds. Put on one zero, their energies agreed within 0.13 meV per atom in nine of ten, but about one magnetic run in fifty ended in another state."}, "notes": ["A learned potential took the relaxation's first steps, and DFT finished it. No distortion of lower symmetry was looked for, except any that an order of spins or orbitals brings, so the crystal may be unstable against one.", "The hull is built from a list of measured and predicted phases of these elements, in the same method. Most of those were relaxed by a learned potential and then loosely by DFT, which in a few left the potential's cell as it was.", "In our tests the cohesive energies of 22 transition metals missed by 0.4 eV per atom on average, and a compound carries its elements' errors in proportion.", "The states at the Fermi level are averaged over about 0.1 eV.", "A label such as Ni1 counts that element's sites, in the structure's order.", "The formation energy is relative to ferromagnetic fcc Ni, hcp Zn and diamond Si.", "Our list of phases has no other structure of this formula, so none was compared.", "r²SCAN can give a metal moments that are too large, or that the real one lacks, and can choose the wrong order."], "caution": "Some of these results are doubtful; see the notes after them.", "structure": {"cell": {"a": 3.481, "c": 13.94}, "sites": [["Ni", "1a", 0, 0, 0], ["Ni", "1b", 0, 0, 0.5], ["Ni", "2g", 0, 0, 0.2539], ["Ni", "4i", 0, 0.5, 0.1302], ["Ni", "4i", 0, 0.5, 0.3762], ["Zn", "1c", 0.5, 0.5, 0], ["Si", "1d", 0.5, 0.5, 0.5], ["Si", "2h", 0.5, 0.5, 0.2498]], "relaxed_in": "r²SCAN", "before_relaxation": {"source": "a calculated one from the Alexandria database", "space_group": "P4/mmm", "cell": {"a": 3.521, "c": 14.12}, "sites": [["Ni", "1a", 0, 0, 0], ["Ni", "1b", 0, 0, 0.5], ["Ni", "2g", 0, 0, 0.2544], ["Ni", "4i", 0, 0.5, 0.1312], ["Ni", "4i", 0, 0.5, 0.3765], ["Zn", "1c", 0.5, 0.5, 0], ["Si", "1d", 0.5, 0.5, 0.5], ["Si", "2h", 0.5, 0.5, 0.2504]]}}, "values": {"formation_energy_eV_per_atom": -0.353, "energy_above_hull_meV_per_atom": 7, "cohesive_energy_eV_per_atom": 4.81, "band_gap_eV": 0.0, "states_at_fermi_level_per_eV_per_atom": 0.57, "unenhanced_sommerfeld_coefficient_mJ_per_K2_per_mol_of_atoms": 1.34, "density_g_per_cm3": 8.39, "volume_Å3_per_atom": 10.56, "magnetic_order": "ferromagnetic", "kind_of_order_is_decided_in_this_method": false, "net_moment_μB_per_formula_unit": 2.46, "dimensions_of_bonding": 3, "is_polar": false, "nearest_neighbours_Å": {"Ni–Si": 2.41, "Ni–Ni": 2.44, "Ni–Zn": 2.46}, "neighbours": {"Ni1": "4 Zn at 2.46 Å and 8 Ni at 2.51 Å [cuboctahedron]", "Ni2, Ni3 and Ni5": "8 Ni at 2.44 to 2.46 Å and 4 Si at 2.45 to 2.48 Å [cuboctahedron]", "Ni4": "2 Si at 2.41 Å, 8 Ni (2 at 2.45, 4 at 2.46 and 2 at 2.51 Å) and 2 Zn at 2.51 Å [cuboctahedron]", "Zn": "12 Ni (4 at 2.46 and 8 at 2.51 Å) [cuboctahedron]", "Si1 and Si2": "12 Ni at 2.41 to 2.48 Å [cuboctahedron]"}, "shortest_distances_of_other_pairs_Å": {"Zn–Zn": 3.48, "Si–Si": 3.48, "Zn–Si": 3.48}, "lowest_mixture_of_other_formulas": [{"formula": "Ni3Si", "space_group": "Pm-3m", "share_of_atoms": 0.75, "formation_energy_eV_per_atom": -0.437, "structure_is_from": "the Materials Project"}, {"formula": "NiZn", "space_group": "P4/mmm", "share_of_atoms": 0.125, "formation_energy_eV_per_atom": -0.254, "structure_is_from": "the Materials Project"}, {"formula": "Ni", "share_of_atoms": 0.125}], "energy_above_that_mixture_meV_per_atom": 7}, "notes_on_the_results": {"notes": ["The relaxed crystal is itself among the listed phases, one from Alexandria.", "The magnetic order is undecided, since the lowest states are too close to rank with confidence."]}, "run_times": {"relaxation_and_ground_state": ["The learned potential PET-OMat, first guess at the structure, which DFT may not use (16 atoms): 9 s on 4 vCPUs (AMD EPYC).", "r²SCAN single point, 15 runs (16 atoms): from 20 s (256 k-points, light settings) to 85 s (256 k-points, spin-polarised, light settings) on 4 vCPUs, summing to 13 min.", "r²SCAN single point, 26 runs (spin-polarised): from 14 s (16 atoms, 256 k-points, light settings) to 95 s (32 atoms, 784 k-points) on 16 vCPUs, summing to 18 min.", "r²SCAN relaxation (16 atoms, 256 k-points, spin-polarised, 5 steps): 17 s on 16 vCPUs (AMD EPYC).", "r²SCAN single point, 6 runs (32 atoms, 128 k-points, spin-polarised, light settings): 2.4 to 8.3 min each on 16 vCPUs, summing to 35 min.", "r²SCAN single point with band energies (16 atoms, 1,568 k-points, bands at 141 k-points, spin-polarised): 59 s on 16 vCPUs (AMD EPYC).", "Together these used 15 vCPU-hours."]}}